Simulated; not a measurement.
{"material": "amorphous SiO₂/largely crystalline HfO₂ with an oxide layer of 75% Li and 25% Ca", "family": "dipole layers between amorphous silica and largely crystalline hafnia", "design": {"dopant": "Li", "codopant": "Ca", "share": 25}, "added_cations_1e14_per_cm2": {"Ca": 1.81, "Li": 5.44}, "method": "Learned potentials made this structure. NEP89 quenched the two films, and PET-MAD relaxed them, and then, with every mass set to 25 u, melted the middle of the stack at 5000 K, held it at 3200 K for 4.5 ps, cooled it to 1400 K in 9 ps and then to 100 K, and relaxed it. r²SCAN at 500 eV (PAW, Γ point, dipole correction) then relaxed it for up to 12 steps, towards 0.12 eV/Å. Atoms tagged 0 stayed where the potentials put them, and those tagged 2 moved as one body. The undoped stacks' and crystalline oxides' values were calculated beforehand in the DFT code, with the same PAW files. A threshold shift is the vacuum step of a blank, which is the same stack with a layer of HfO₂, less this stack's.", "check_against_measurements": "This method missed its check: for six elements, differences between mean shifts were 0.32 V off, where 0.25 was allowed and predicting no change gives 0.44. That supports a large change's direction, and not its size. The other quantities are unchecked. No measured shift was compared for Ca. No measured shift was compared for Li.", "limits": "There is no silicon channel, gate metal or fixed charge, and the layer was put at the interface by hand. The potentials have no explicit long-range electrostatics. PET-MAD's energies favour large dipoles more than r²SCAN's do, so it probably exaggerates differences between layers. The slab's free faces can set its gap. The melt's height is fixed by an assumed volume for each oxide, which the added thickness mostly repeats.", "note": "This is one small glass. Its step scatters from glass to glass by 0.6 to 1.2 V, depending on the layer, so only the mean of many is a prediction. A state's shares are as the DFT code divides it among the atoms, and another division would give other shares.", "zero_of_the_shifts": "The blank only adds HfO₂ to HfO₂, which should shift nothing, yet its vacuum step lies 0.26 ± 0.05 V from that of the stack with no layer, for an unknown cause. So the zero of these shifts is unsure by about that much, and those from the blank were mostly more negative than the measured ones.", "threshold_shift_of_all_cells_V": {"mean": -0.872, "standard_error": 0.086, "cells": 127, "mean_from_the_stack_with_no_layer": -0.613}, "r2SCAN": {"vacuum_step_hafnia_less_silica_eV": -0.243, "slab_gap_eV": 4.294, "highest_filled_state_shares": {"O": 0.95, "Si": 0.01, "Hf": 0.04, "Li": 0.0, "Ca": 0.0}, "lowest_empty_state_shares": {"O": 0.63, "Si": 0.18, "Hf": 0.07, "Li": 0.08, "Ca": 0.04}, "threshold_shift_V": -1.598, "largest_force_left_eV_per_angstrom": 0.113, "dopants": {"Ca": {"effective_coordination_number": 4.62, "oxygen_bond_angstrom": 2.372, "share_of_its_oxygens_on_Si": 0.78, "share_of_its_oxygens_on_Hf": 0.44}, "Li": {"effective_coordination_number": 3.02, "oxygen_bond_angstrom": 1.986, "share_of_its_oxygens_on_Si": 0.59, "share_of_its_oxygens_on_Hf": 0.76}}, "Si_O_Si_bridges": 40, "oxygens_on_one_Si": 16, "O_O_bonds": 0}, "structure_from_the_learned_potentials": {"cell_angstrom": [10.5, 10.5, 28.0], "elements": "O Si O Si O O Si Si O Si O Si O O O O Si O O O O Si Si O O O Si O O O O O Si O O O O Si O O O O Si O O Si Si Si O O O Si O O Si O O O O O O Si Si O O O O O Si Si Si Si O Hf O O Hf O O O Hf Hf O O O Hf O Hf O Hf O O Hf O O O O Hf O O O O O Hf Hf O O Hf Hf O O Hf Hf O Hf O O Hf O O O O O O O O Hf O Hf O Hf O O O O O O Hf O O O Hf Hf Hf Li Li O Li Ca Ca O O Li Li O Li O", "tags": "0011100001111100010101111001100101010111011010111111001101100000000000111122222221121211112122221211111121212222222221211112222111221212111121111111111111111", "positions_angstrom": [[10.264, 2.8, 5.498], [2.263, 7.018, 7.042], [3.384, 2.946, 15.625], [5.237, 8.376, 14.223], [3.249, 6.947, 11.253], [3.798, 2.827, 8.287], [10.419, 5.594, 7.538], [8.931, 3.667, 6.006], [3.517, 6.931, 6.039], [6.984, 8.866, 12.025], [3.529, 3.221, 10.949], [3.72, 2.101, 9.771], [7.267, 4.615, 12.192], [4.209, 9.005, 9.903], [2.628, 7.058, 8.622], [5.298, 7.05, 7.863], [6.586, 6.3, 8.455], [8.338, 9.36, 12.766], [7.691, 7.498, 8.52], [8.879, 6.057, 10.413], [1.378, 5.684, 6.859], [9.863, 1.54, 15.927], [6.83, 8.662, 16.578], [9.243, 2.416, 9.981], [0.266, 0.549, 11.071], [4.754, 1.205, 6.346], [3.985, 2.627, 6.683], [4.945, 1.141, 10.219], [1.094, 9.174, 13.733], [5.816, 10.239, 8.316], [1.142, 0.468, 6.128], [0.891, 3.238, 11.305], [9.658, 3.0, 8.568], [9.233, 5.392, 17.03], [2.437, 2.69, 6.134], [2.358, 2.362, 13.325], [10.167, 6.987, 8.314], [7.466, 5.827, 11.183], [2.442, 1.123, 9.871], [6.24, 1.87, 13.61], [7.506, 3.908, 5.22], [1.795, 8.999, 10.69], [5.392, 10.109, 9.851], [3.308, 9.922, 7.438], [9.281, 2.297, 12.547], [5.055, 7.336, 6.276], [1.38, 10.435, 10.01], [9.073, 7.422, 9.414], [6.332, 5.683, 9.962], [6.715, 9.659, 10.64], [9.486, 8.634, 10.315], [1.929, 2.846, 14.873], [1.452, 8.335, 6.534], [1.031, 9.946, 8.534], [2.988, 7.928, 10.054], [4.013, 9.094, 15.021], [5.306, 8.948, 6.052], [2.612, 4.861, 12.716], [7.028, 7.234, 11.865], [5.923, 6.235, 5.41], [10.247, 4.506, 8.72], [1.723, 9.815, 7.113], [6.281, 4.722, 5.981], [6.855, 5.044, 7.471], [4.933, 3.802, 6.053], [8.547, 2.899, 7.389], [9.44, 5.187, 6.316], [0.447, 2.175, 7.983], [0.943, 2.064, 6.413], [4.836, 10.209, 7.01], [2.335, 3.441, 12.086], [10.176, 2.112, 11.286], [4.909, 6.806, 14.006], [9.422, 9.706, 18.408], [0.564, 6.27, 22.716], [0.559, 8.712, 22.778], [9.313, 2.324, 22.355], [2.31, 6.319, 20.758], [4.059, 6.269, 22.715], [2.311, 1.072, 20.774], [2.31, 7.565, 22.347], [0.515, 4.331, 17.165], [5.886, 9.901, 17.165], [9.31, 9.044, 20.965], [2.334, 5.402, 17.209], [5.812, 2.324, 22.356], [4.027, 10.255, 19.051], [3.766, 3.88, 17.531], [9.983, 0.157, 16.752], [2.017, 6.854, 18.582], [5.807, 6.323, 20.757], [1.063, 4.175, 15.183], [0.563, 4.907, 21.24], [2.31, 3.79, 20.958], [7.561, 8.712, 22.78], [0.561, 3.469, 22.774], [7.657, 10.39, 19.146], [9.31, 7.568, 22.348], [5.835, 7.386, 16.806], [3.967, 7.565, 18.652], [7.36, 7.486, 19.013], [0.148, 6.968, 12.427], [6.68, 8.811, 14.952], [9.032, 6.526, 18.695], [4.061, 10.158, 21.256], [0.68, 10.48, 19.137], [9.313, 6.32, 20.761], [7.609, 3.918, 17.114], [7.562, 10.16, 21.258], [5.812, 3.794, 20.961], [7.562, 1.027, 22.733], [2.311, 2.322, 22.356], [0.561, 10.159, 21.257], [9.314, 3.79, 20.956], [7.564, 4.906, 21.237], [0.564, 1.025, 22.732], [4.059, 8.71, 22.776], [5.893, 0.871, 18.636], [4.062, 1.024, 22.731], [8.378, 8.591, 16.966], [4.099, 5.024, 19.178], [0.88, 1.637, 15.265], [4.234, 2.19, 18.469], [5.812, 9.048, 20.968], [7.564, 3.469, 22.771], [5.811, 1.076, 20.774], [5.81, 7.566, 22.347], [2.625, 0.132, 16.878], [10.291, 8.828, 12.278], [2.077, 8.077, 16.989], [4.06, 4.906, 21.239], [2.31, 9.045, 20.965], [7.502, 4.93, 18.992], [9.312, 1.071, 20.775], [1.774, 2.903, 17.94], [7.559, 6.272, 22.711], [9.582, 2.824, 16.938], [2.363, 1.081, 18.601], [0.482, 5.328, 19.033], [5.594, 4.78, 17.107], [4.06, 3.467, 22.772], [7.714, 3.012, 13.645], [3.816, 9.052, 17.167], [5.701, 6.352, 18.636], [7.504, 0.142, 14.182], [5.884, 5.803, 15.425], [6.845, 2.188, 17.575], [1.033, 9.506, 16.113], [2.109, 6.964, 13.518], [4.699, 5.542, 12.055], [7.342, 4.249, 15.168], [10.494, 7.921, 18.634], [2.523, 10.204, 14.266], [0.071, 5.502, 11.321], [8.623, 1.559, 14.918], [4.81, 2.104, 14.669], [5.567, 9.132, 12.805]]}, "structure_after_r2SCAN": {"cell_angstrom": [10.5, 10.5, 28.0], "elements": "O Si O Si O O Si Si O Si O Si O O O O Si O O O O Si Si O O O Si O O O O O Si O O O O Si O O O O Si O O Si Si Si O O O Si O O Si O O O O O O Si Si O O O O O Si Si Si Si O Hf O O Hf O O O Hf Hf O O O Hf O Hf O Hf O O Hf O O O O Hf O O O O O Hf Hf O O Hf Hf O O Hf Hf O Hf O O Hf O O O O O O O O Hf O Hf O Hf O O O O O O Hf O O O Hf Hf Hf Li Li O Li Ca Ca O O Li Li O Li O", "tags": "0011100001111100010101111001100101010111011010111111001101100000000000111122222221121211112122221211111121212222222221211112222111221212111121111111111111111", "positions_angstrom": [[10.264, 2.8, 5.498], [2.263, 7.018, 7.042], [3.079, 2.577, 15.477], [5.1, 8.075, 14.133], [3.205, 6.9, 11.237], [3.798, 2.827, 8.287], [10.419, 5.594, 7.538], [8.931, 3.667, 6.006], [3.517, 6.931, 6.039], [6.897, 8.752, 12.026], [3.456, 3.19, 10.941], [3.689, 2.072, 9.76], [7.202, 4.488, 12.113], [4.192, 8.983, 9.898], [2.628, 7.058, 8.622], [5.298, 7.05, 7.863], [6.586, 6.3, 8.455], [8.227, 9.241, 12.806], [7.691, 7.498, 8.52], [8.83, 5.995, 10.383], [1.378, 5.684, 6.859], [9.574, 1.171, 15.784], [6.574, 8.211, 16.543], [9.176, 2.384, 9.945], [0.221, 0.533, 11.044], [4.754, 1.205, 6.346], [3.985, 2.627, 6.683], [4.924, 1.128, 10.209], [0.962, 9.035, 13.809], [5.816, 10.239, 8.316], [1.142, 0.468, 6.128], [0.791, 3.248, 11.189], [9.658, 3.0, 8.568], [8.916, 4.98, 16.929], [2.437, 2.69, 6.134], [2.092, 2.202, 13.17], [10.167, 6.987, 8.314], [7.415, 5.738, 11.158], [2.419, 1.093, 9.872], [6.014, 1.715, 13.356], [7.506, 3.908, 5.22], [1.777, 8.974, 10.701], [5.37, 10.092, 9.851], [3.308, 9.922, 7.438], [9.254, 2.258, 12.538], [5.055, 7.336, 6.276], [1.353, 10.406, 10.025], [9.063, 7.383, 9.426], [6.286, 5.648, 9.93], [6.661, 9.608, 10.672], [9.474, 8.585, 10.342], [1.614, 2.529, 14.738], [1.452, 8.335, 6.534], [1.031, 9.946, 8.534], [2.967, 7.914, 10.06], [3.81, 8.678, 14.925], [5.306, 8.948, 6.052], [2.503, 4.758, 12.716], [6.992, 7.135, 11.851], [5.923, 6.235, 5.41], [10.247, 4.506, 8.72], [1.723, 9.815, 7.113], [6.281, 4.722, 5.981], [6.855, 5.044, 7.471], [4.933, 3.802, 6.053], [8.547, 2.899, 7.389], [9.44, 5.187, 6.316], [0.447, 2.175, 7.983], [0.943, 2.064, 6.413], [4.836, 10.209, 7.01], [2.201, 3.372, 12.034], [10.107, 2.077, 11.25], [4.804, 6.518, 13.841], [9.135, 9.336, 18.291], [0.235, 5.834, 22.584], [0.23, 8.276, 22.646], [8.984, 1.888, 22.223], [1.98, 5.883, 20.626], [3.73, 5.833, 22.583], [1.981, 0.636, 20.642], [1.98, 7.129, 22.215], [0.201, 3.928, 17.065], [5.613, 9.444, 17.099], [8.981, 8.608, 20.833], [2.022, 4.984, 17.107], [5.483, 1.888, 22.223], [3.703, 9.818, 18.909], [3.451, 3.458, 17.403], [9.632, -0.244, 16.575], [1.688, 6.438, 18.471], [5.478, 5.887, 20.625], [0.729, 3.827, 15.075], [0.234, 4.47, 21.108], [1.981, 3.354, 20.826], [7.232, 8.276, 22.648], [0.232, 3.032, 22.642], [7.354, 9.975, 19.015], [8.981, 7.132, 22.216], [5.55, 6.946, 16.683], [3.655, 7.129, 18.537], [6.996, 7.052, 18.919], [0.084, 6.877, 12.416], [6.513, 8.445, 14.924], [8.702, 6.157, 18.56], [3.732, 9.722, 21.124], [0.38, 10.078, 18.984], [8.984, 5.884, 20.629], [7.298, 3.513, 17.007], [7.233, 9.724, 21.126], [5.483, 3.358, 20.828], [7.233, 0.59, 22.601], [1.982, 1.885, 22.224], [0.232, 9.722, 21.124], [8.985, 3.354, 20.824], [7.235, 4.47, 21.105], [0.235, 0.588, 22.6], [3.73, 8.274, 22.644], [5.589, 0.452, 18.514], [3.733, 0.588, 22.599], [8.123, 8.071, 16.953], [3.779, 4.58, 19.053], [0.592, 1.289, 15.112], [3.921, 1.753, 18.319], [5.483, 8.612, 20.836], [7.235, 3.033, 22.638], [5.482, 0.64, 20.642], [5.481, 7.13, 22.215], [2.335, -0.297, 16.705], [10.198, 8.723, 12.337], [1.793, 7.649, 16.852], [3.731, 4.47, 21.107], [1.981, 8.608, 20.833], [7.18, 4.507, 18.861], [8.982, 0.634, 20.643], [1.463, 2.474, 17.801], [7.23, 5.835, 22.579], [9.283, 2.412, 16.838], [2.067, 0.657, 18.453], [0.159, 4.92, 18.912], [5.277, 4.345, 16.974], [3.731, 3.031, 22.64], [7.53, 2.798, 13.515], [3.536, 8.607, 17.074], [5.375, 5.905, 18.517], [7.187, -0.079, 14.144], [5.643, 5.426, 15.3], [6.549, 1.77, 17.462], [0.691, 9.047, 15.99], [2.096, 6.904, 13.507], [4.579, 5.353, 11.893], [7.057, 3.931, 15.064], [10.208, 7.521, 18.545], [2.328, 10.008, 14.653], [0.007, 5.379, 11.357], [8.344, 1.268, 14.762], [4.502, 1.996, 14.314], [5.465, 8.962, 12.798]]}, "run_times": ["melt and quench of 2 cells with the learned potential PET-MAD, 64 runs (157 atoms): 1,968 to 5,883 s each on 4 vCPUs (AMD EPYC, Intel Xeon).", "r²SCAN relaxation, 127 runs (157 atoms): 94 to 970 s each on 16 vCPUs (AMD EPYC, Intel Xeon).", "HSE06 single point, 4 runs (157 atoms): 369 to 795 s each on 16 vCPUs (AMD EPYC, Intel Xeon)."]}